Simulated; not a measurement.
{"formula": "Ca3GeN", "space_group": "Pm-3m", "property": "Bader charges", "method": {"name": "r²SCAN, with Bader's analysis of the density", "program": "our DFT code", "known_error": "In our tests on over 100 crystals, our DFT code's and VASP's mean charges of an element differed by 0.01 e in the median, and by about 0.3 e at most, in perchlorates, where our DFT code's match a calculation with all the electrons."}, "notes": ["A Bader charge is not an oxidation state: in a salt it's usually smaller, and in an alloy it also counts how the atoms share the space.", "Our own script averages the atoms' charges, and gives any maximum of the density on a bond between two like atoms of a non-metal or metalloid to those atoms.", "Electrons between the atoms, as in an electride, count as an atom's unless the density has a maximum there."], "caution": "The crystal's structure or ground state is in some doubt; see the notes after the results.", "values": {"mean_charges_e": {"Ca": 1.37, "Ge": -2.09, "N": -2.01}, "mean_basin_volumes_Å3": {"Ca": 14.4, "Ge": 47.4, "N": 19.3}}, "structure": {"cell": {"a": 4.792}, "sites": [["Ca", "3c", 0, 0.5, 0.5], ["Ge", "1a", 0, 0, 0], ["N", "1b", 0.5, 0.5, 0.5]], "relaxed_in": "r²SCAN", "starting_structure": "a measured one from the Crystallography Open Database"}, "ground_state": {"method": "r²SCAN", "program": "our DFT code", "energy_above_hull_meV_per_atom": 0, "magnetic_order": "ferromagnetic", "kind_of_order_is_decided_in_this_method": false}, "notes_on_the_results": {"notes": ["The remaining notes are on the crystal's structure and ground state.", "The magnetic order is undecided, since the lowest states are too close to rank with confidence. DFT often gives a metal weak moments that the real one lacks, so this one's may not be real."]}, "run_times": {"this_property": ["Our DFT code, r²SCAN single point with Bader charges (5 atoms, 864 k-points, spin-polarised): 11 s on 4 vCPUs (AMD EPYC)."]}}